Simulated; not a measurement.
{"formula": "ScPd5", "space_group": "P-62m", "property": "Bader charges", "method": {"name": "r²SCAN, with Bader's analysis of the density", "program": "our DFT code", "known_error": "In our tests on over 100 crystals, our DFT code's and VASP's mean charges of an element differed by 0.01 e in the median, and by about 0.3 e at most, in perchlorates, where our DFT code's match a calculation with all the electrons."}, "notes": ["Sites are numbered by element in the order of the structure's list, and are given only where an element's atoms differ by 0.05 e or more.", "A Bader charge is not an oxidation state: in a salt it's usually smaller, and in an alloy it also counts how the atoms share the space.", "Our own script averages the atoms' charges, and gives any maximum of the density on a bond between two like atoms of a non-metal or metalloid to those atoms.", "Electrons between the atoms, as in an electride, count as an atom's unless the density has a maximum there."], "structure": {"cell": {"a": 4.871, "c": 4.525}, "sites": [["Sc", "1a", 0, 0, 0], ["Pd", "2c", "1/3", "2/3", 0], ["Pd", "3g", 0.3407, 0, 0.5]], "relaxed_in": "r²SCAN", "starting_structure": "a calculated one from the Open Quantum Materials Database"}, "values": {"mean_charges_e": {"Sc": 1.67, "Pd": -0.33}, "charges_of_unlike_sites_e": {"Pd1": -0.4, "Pd2": -0.29}, "mean_basin_volumes_Å3": {"Sc": 9.9, "Pd": 16.6}}, "ground_state": {"method": "r²SCAN", "program": "our DFT code", "energy_above_hull_meV_per_atom": 19, "magnetic_order": "none"}, "notes_on_the_results": {"notes": ["The remaining notes are on the crystal's structure and ground state.", "The crystal lies 19 meV per atom above another structure of this formula, one from OQMD in space group Cmmm."]}, "run_times": {"this_property": ["Our DFT code, r²SCAN single point with Bader charges (6 atoms, 1,100 k-points): 20 s on 4 vCPUs (AMD EPYC)."]}}